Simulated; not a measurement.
{"formula": "LiSmEuS3", "space_group": "C2/m", "property": "magnetic ground state among collinear orders", "method": {"name": "r²SCAN", "program": "our DFT code", "known_error": "On compounds whose moments are Eu's in our tests, it told rightly whether a magnet has a net moment or is an antiferromagnet in 40 of 65, gave a net moment to 25 of the 51 antiferromagnets, and gave moments to all 6 that have no magnetic order. Its competing phases and elements may have used any of our builds. Put on one zero, their energies agreed within 0.13 meV per atom in nine of ten, but about one magnetic run in fifty ended in another state."}, "notes": ["The moments are spins alone, and a site's is that within a sphere whose radius is about 0.4 of its atom's shortest bond.", "A label such as S1 counts that element's sites, in the structure's order.", "Sm is calculated as trivalent, with its 4f electrons held in the core, so their moment and levels are left out. Its PAW file is pslibrary's, regenerated with an added f projector that was set by agreement with VASP.", "r²SCAN can make the volume of a compound of divalent Eu 5% too small.", "r²SCAN can choose the wrong magnetic order in a metal."], "caution": "Some of these results are doubtful; see the notes after them.", "values": {"magnetic_order_without_the_4f_moments_of_Sm": "antiferromagnetic", "kind_of_order_is_decided_in_this_method": false, "net_moment_without_the_4f_moments_of_Sm_μB_per_formula_unit": 0.0, "site_moments_without_the_4f_moments_of_Sm_μB": {"Eu": [6.78, -6.78], "S1": [0.05, -0.05]}, "list_of_orders": [{"order": "the ground state's order (spins opposed in none of the Eu–Eu pairs at 4.41 Å, none at 4.82 Å, none at 5.93 Å and all at 7.55 Å)", "energy_meV_per_magnetic_atom": -3.1}, {"order": "spins opposed in none of the Eu–Eu pairs at 4.41 Å, all at 4.82 Å, none at 5.93 Å and none at 7.55 Å", "energy_meV_per_magnetic_atom": -2.3}, {"order": "spins opposed in none of the Eu–Eu pairs at 4.41 Å, all at 4.82 Å, none at 5.93 Å and all at 7.55 Å", "energy_meV_per_magnetic_atom": -2.1}, {"order": "spins opposed in all of the Eu–Eu pairs at 4.41 Å, none at 4.82 Å, all at 5.93 Å and all at 7.55 Å", "energy_meV_per_magnetic_atom": -1.5}, {"order": "parallel spins", "energy_meV_per_magnetic_atom": 0}]}, "structure": {"cell": {"a": 17.092, "b": 3.965, "c": 8.246, "beta": 104.23}, "sites": [["Li", "4i", -0.003, 0, 0.6978], ["Sm", "4i", 0.3334, 0, 0.4055], ["Eu", "4i", 0.3669, 0, 0.9335], ["S", "2a", 0, 0, 0], ["S", "2d", 0, 0.5, 0.5], ["S", "4i", 0.1653, 0, 0.3513], ["S", "4i", 0.1764, 0, 0.8306]], "relaxed_in": "r²SCAN", "starting_structure": "a calculated one from the Open Quantum Materials Database"}, "ground_state": {"method": "r²SCAN", "program": "our DFT code", "energy_above_hull_meV_per_atom": 0}, "notes_on_the_results": {"notes": ["By their coarse meshes of k-points, the list's energies can be several meV off.", "The magnetic order is undecided, since the lowest states are too close to rank with confidence. One of them has a net moment of 7.0 μB per formula unit, and the values are for another. Spins are parallel out to 7.40 Å, and opposed in all of the Eu–Eu pairs at 7.55 Å and in none at 7.93 Å. The spins form (001) layers 1.1 to 6.9 Å apart, two up and two down. The pairs that S bridges at over 140° are Eu–S–Eu at 5.93 Å (180°), all parallel.", "This is the lowest state found from ten collinear starts. The list's distances and energies, per Eu, are from rougher runs with fewer k-points, on the structure relaxed from parallel spins. With the full k-points, and relaxed only where that promised a gain, this state lies 2.6 meV per Eu below parallel spins. Relaxing this order promised next to no gain, so its structure is the one to which the parallel start relaxed. The list leaves out further states, from −1.2 up.", "r²SCAN puts europium's filled 4f states too high, which often closes a gap. In that functional the crystal's electrons nearly fill whole bands, so the real one may well be a semiconductor."]}}